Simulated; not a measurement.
{"formula": "KMgRhCl6", "space_group": "P312", "property": "orbital make-up of the electronic states", "method": {"name": "r²SCAN+rVV10, with Löwdin's projections of the states", "program": "our DFT code", "known_error": "In our tests on 61 crystals, our DFT code and VASP agreed within 0.05 eV on a centre and 1 point on a share nine times in ten, but another choice of orbitals often changes a share by 10 to 60% of itself, and typically moves a centre by 0.1 eV, or by 0.3 for an early metal's d and 0.7 for a metal's p."}, "notes": ["Our DFT code projects the states on free atoms' orbitals, made orthogonal by Löwdin's method, and our own script averages over energy, so counts and shares are approximate.", "A shell's centre is the mean energy of the middle 80% of its filled states, over all its element's atoms, and its marks are the means around their 10% and 90% points. Its count includes its share of the bonds, so a formally empty shell has one too.", "Energies are from the valence-band top, and states are counted down to −12 eV, or −17 for K 3p and Cl 3p. A shell may have gaps between its marks, so its centre is a mean and needn't be a level. Weight in a distant band can pull a mark far out, and the centre too.", "The shares of the highest filled and the lowest empty state are means over any states that are degenerate with them. Those within 0.3 eV can differ, since a flatter band nearby can outweigh that state.", "The rest of the states lies in shells that aren't named, such as most elements' outer s, or in no orbital, as between the atoms. Most metals' empty p shells aren't projected on, so their neighbours' counts and shares take in part of that weight.", "The remaining notes are on the crystal's structure and ground state.", "In our tests on compounds of Rh, Ir, Pd, Pt or Au with oxygen or a halogen, the gap in r²SCAN+rVV10 was typically 30 to 50% narrower than HSE06's, which may itself be too wide."], "structure": {"cell": {"a": 6.245, "c": 6.876}, "sites": [["K", "1a", 0, 0, 0], ["Mg", "1d", "1/3", "2/3", 0.5], ["Rh", "1f", "2/3", "1/3", 0.5], ["Cl", "6l", 0.3708, 0.0166, 0.3019]], "relaxed_in": "r²SCAN+rVV10", "starting_structure": "a calculated one from the Alexandria database"}, "values": {"filled_shells": {"K 3p": {"electrons_per_atom": 6.0, "centre_eV": -12.12, "lower_mark_eV": -12.2, "upper_mark_eV": -12.1}, "Rh 4d": {"electrons_per_atom": 7.6, "centre_eV": -1.95, "lower_mark_eV": -4.4, "upper_mark_eV": -0.1}, "Cl 3p": {"electrons_per_atom": 5.5, "centre_eV": -2.52, "lower_mark_eV": -4.3, "upper_mark_eV": -1.0}}, "shares_within_0.3_eV_of_the_valence_band_top_percent": {"Rh 4d": 59, "Cl 3p": 40, "the rest": 2}, "shares_within_0.3_eV_of_the_conduction_band_bottom_percent": {"Rh 4d": 51, "Cl 3p": 42, "the rest": 6}, "shares_of_the_highest_filled_state_percent": {"Rh 4d": 57, "Cl 3p": 43, "the rest": 1}, "shares_of_the_lowest_empty_state_percent": {"Rh 4d": 52, "Cl 3p": 41, "the rest": 7}}, "ground_state": {"method": "r²SCAN+rVV10", "program": "our DFT code", "energy_above_hull_meV_per_atom": 25, "magnetic_order": "none"}, "notes_on_the_results": {"notes": ["The highest energy at which K 3p holds most of the states is −12.01 eV, and the next band begins 7.30 eV above that."]}, "run_times": {"this_property": ["Our DFT code, r²SCAN+rVV10 single point with density of states (9 atoms, 100 k-points, 800-point k-mesh for the density of states): 17 s on 16 vCPUs (Intel Xeon)."]}}